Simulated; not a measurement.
{"material": "amorphous Fe₆₃Cr₂₇B₁₀", "nominal_atomic_percent": {"B": 10.0, "Cr": 27.0, "Fe": 63.0}, "how_its_cells_were_made": "The learned potential PET-OMat-S 1.0 cooled 4 melts of about 100 atoms (starting temperature 2400 to 2600 K) at 67 to 71 K/ps, with its pressure corrected to DFT's, to 45% of their starting temperature, and then to 300 K in a few ps. VASP, in r²SCAN at one k-point, with collinear spin from a ferromagnetic start, then relaxed each glass's atoms and volume at 0 K. So fast a quench leaves more disorder than a real glass has, and the composition may really crystallise or unmix.", "cell": "Number 1 of 4. One cell's values scatter about the glass's.", "atoms_in_the_cell": {"B": 10, "Cr": 27, "Fe": 63}, "structure": {"method": "A learned potential's quench, relaxed in r²SCAN by VASP.", "cubic_cell_side_angstrom": 10.515, "positions_angstrom": {"B": [[6.03, 5.52, 1.4], [1.19, 2.55, 6.37], [5.04, 9.19, 6.32], [7.84, 6.3, 4.52], [8.16, 3.21, 0.43], [7.31, 4.35, 8.22], [10.51, 0.04, 9.4], [6.4, 1.4, 5.3], [4.23, 4.14, 4.25], [2.19, 8.02, 4.38]], "Cr": [[0.2, 0.9, 3.37], [0.43, 8.57, 5.58], [2.71, 8.85, 2.35], [9.61, 4.79, 0.5], [8.16, 5.72, 2.19], [0.82, 8.59, 9.77], [6.99, 8.12, 3.25], [2.89, 2.76, 0.52], [9.73, 5.5, 5.67], [6.57, 1.11, 3.03], [9.62, 9.34, 7.8], [6.59, 3.49, 1.99], [4.91, 6.18, 10.13], [9.99, 1.65, 0.31], [8.68, 9.67, 10.3], [2.22, 4.32, 3.46], [2.68, 3.12, 8.14], [3.93, 9.81, 8.2], [0.14, 6.89, 1.29], [8.44, 1.68, 4.49], [2.03, 6.62, 2.83], [6.57, 2.55, 9.42], [1.38, 9.74, 7.72], [6.16, 3.29, 4.44], [3.73, 6.31, 4.51], [8.18, 0.52, 6.42], [4.85, 7.26, 7.53]], "Fe": [[0.83, 3.44, 9.75], [0.37, 1.66, 8.11], [2.06, 0.83, 9.77], [2.37, 2.02, 4.45], [10.46, 4.98, 3.01], [4.47, 0.66, 4.79], [4.9, 7.49, 1.88], [2.65, 4.02, 5.8], [5.48, 8.35, 9.72], [6.55, 9.56, 1.18], [0.92, 2.76, 2.03], [6.29, 7.38, 5.62], [6.19, 0.06, 9.52], [4.94, 3.81, 0.2], [6.56, 9.8, 5.08], [0.82, 6.02, 9.49], [2.85, 7.69, 8.84], [9.58, 7.14, 3.83], [8.95, 9.46, 4.51], [1.64, 4.9, 1.05], [7.18, 7.23, 0.49], [7.34, 5.11, 6.26], [3.74, 9.69, 0.22], [2.27, 10.11, 4.64], [8.97, 3.22, 8.99], [1.4, 6.15, 5.28], [5.04, 5.07, 6.03], [0.17, 3.16, 4.6], [9.01, 8.38, 1.8], [0.54, 7.14, 7.47], [2.77, 1.03, 6.76], [7.56, 1.3, 0.7], [0.48, 8.98, 3.14], [0.67, 10.09, 1.04], [9.17, 5.4, 8.13], [8.56, 7.47, 6.49], [8.73, 0.07, 2.37], [9.04, 2.88, 2.32], [0.72, 4.44, 7.38], [8.46, 0.95, 8.68], [8.33, 4.2, 4.22], [9.08, 7.37, 9.45], [5.15, 4.42, 8.24], [2.81, 5.84, 7.32], [2.96, 5.01, 9.63], [4.08, 5.08, 2.07], [4.24, 2.5, 2.85], [2.98, 8.38, 6.28], [6.99, 2.81, 6.84], [6.96, 6.48, 8.35], [6.03, 5.59, 3.65], [4.58, 2.64, 6.32], [0.2, 0.77, 5.77], [9.4, 3.01, 6.62], [5.02, 1.27, 0.84], [5.73, 0.65, 7.18], [2.57, 0.85, 2.11], [7.21, 4.9, 10.21], [6.95, 9.03, 7.72], [4.41, 8.56, 4.36], [4.72, 10.15, 2.61], [2.7, 7.15, 0.55], [4.36, 1.72, 8.92]]}}, "density": {"method": "The volume that VASP's r²SCAN gave after the learned potential's quench.", "known_error": "Against 31 measured amorphous metals it was 3% high on average, and its root-mean-square error in a change was 9%.", "g_per_cm3": 7.18}}